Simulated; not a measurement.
{"formula": "ZrTaRh2", "space_group": "Amm2", "property": "Bader charges", "method": {"name": "r²SCAN, with Bader's analysis of the density", "program": "our DFT code", "known_error": "In our tests on over 100 crystals, our DFT code's and VASP's mean charges of an element differed by 0.01 e in the median, and by about 0.3 e at most, in perchlorates, where our DFT code's match a calculation with all the electrons."}, "notes": ["A Bader charge is not an oxidation state: in a salt it's usually smaller, and in an alloy it also counts how the atoms share the space.", "Our own script averages the atoms' charges, and gives any maximum of the density on a bond between two like atoms of a non-metal or metalloid to those atoms.", "Electrons between the atoms, as in an electride, count as an atom's unless the density has a maximum there.", "The values leave out spin–orbit coupling."], "structure": {"cell": {"a": 4.33, "b": 3.107, "c": 10.119}, "sites": [["Zr", "2a", 0, 0, 0], ["Ta", "2b", 0.5, 0, 0.2856], ["Rh", "2a", 0, 0, 0.7388], ["Rh", "2b", 0.5, 0, 0.5524]], "relaxed_in": "r²SCAN", "starting_structure": "a calculated one from the Alexandria database"}, "values": {"mean_charges_e": {"Zr": 1.63, "Ta": 1.27, "Rh": -1.45}, "mean_basin_volumes_Å3": {"Zr": 13.0, "Ta": 14.8, "Rh": 20.2}}, "ground_state": {"method": "r²SCAN", "program": "our DFT code", "energy_above_hull_meV_per_atom": 61, "magnetic_order": "none"}, "run_times": {"this_property": ["Our DFT code, r²SCAN single point with Bader charges (4 atoms, 3,072 k-points): 87 s on 4 vCPUs (Intel Xeon)."]}}